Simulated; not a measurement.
{"formula": "Ag3Zr2F14", "space_group": "P-1", "property": "infrared spectrum", "method": {"name": "r²SCAN, from the harmonic vibrations at Γ and the Born charges, with those charges from Berry phases, and with the electronic permittivity in HSE06", "program": "dft", "known_error": "In our tests of r²SCAN on 200 measured infrared and Raman lines of 41 crystals, half of the frequencies were within 1.6% and nine in ten within 7%, soft ones worst, but no intensity was compared with a measurement; none of those tests was on a magnet."}, "notes": ["In our tests HSE06's electronic permittivity was 5% below the measured one in MnO, and 7 to 25% below PBEsol+U's in four oxides.", "By symmetry, the optical modes are 24Ag, seen in Raman spectra alone; and 30Au, seen in infrared spectra alone.", "Only a few kinds of bond are examined in naming a mode's motion, so it may also stretch others.", "The lines are at their harmonic, transverse frequencies. Stability away from Γ wasn't calculated. Intensities are areas, averaged over directions and for a mole of the formula as it's written. A relative one has the largest as 100, and is null where symmetry forbids the line. Only the main shares of the kinetic energy are given.", "The remaining notes are on the crystal's structure and ground state.", "r²SCAN can choose the wrong magnetic order, or give one to a crystal that really has none."], "caution": "Some of these results are doubtful; see the notes after them.", "values": {"infrared_active_lines": 30, "strongest_line_cm-1": 530, "its_intensity_km_per_mol": 1059, "total_intensity_km_per_mol": 8078, "highest_polar_longitudinal_frequency_cm-1": 663, "lines": [{"frequency_cm-1": 49, "symmetry": "Au", "relative_intensity": 0, "raman_active": false, "kinetic_energy": "F 85%"}, {"frequency_cm-1": 63, "symmetry": "Au", "relative_intensity": 5, "raman_active": false, "kinetic_energy": "F 81%, Ag 17%"}, {"frequency_cm-1": 65, "symmetry": "Ag", "relative_intensity": null, "raman_active": true, "kinetic_energy": "F 53%, Ag 38%"}, {"frequency_cm-1": 70, "symmetry": "Ag", "relative_intensity": null, "raman_active": true, "kinetic_energy": "F 75%"}, {"frequency_cm-1": 74, "symmetry": "Au", "relative_intensity": 1, "raman_active": false, "kinetic_energy": "F 77%, Ag 21%"}, {"frequency_cm-1": 77, "symmetry": "Ag", "relative_intensity": null, "raman_active": true, "kinetic_energy": "Ag 63%, F 34%"}, {"frequency_cm-1": 79, "symmetry": "Au", "relative_intensity": 3, "raman_active": false, "kinetic_energy": "F 74%, Ag 23%"}, {"frequency_cm-1": 81, "symmetry": "Ag", "relative_intensity": null, "raman_active": true, "kinetic_energy": "F 87%"}, {"frequency_cm-1": 98, "symmetry": "Ag", "relative_intensity": null, "raman_active": true, "kinetic_energy": "F 80%"}, {"frequency_cm-1": 98, "symmetry": "Au", "relative_intensity": 0, "raman_active": false, "kinetic_energy": "F 67%, Ag 32%"}, {"frequency_cm-1": 100, "symmetry": "Au", "relative_intensity": 0, "raman_active": false, "kinetic_energy": "F 85%"}, {"frequency_cm-1": 107, "symmetry": "Ag", "relative_intensity": null, "raman_active": true, "kinetic_energy": "F 84%"}, {"frequency_cm-1": 114, "symmetry": "Au", "relative_intensity": 0, "raman_active": false, "kinetic_energy": "F 54%, Ag 41%"}, {"frequency_cm-1": 125, "symmetry": "Au", "relative_intensity": 6, "raman_active": false, "kinetic_energy": "Ag 61%, F 35%"}, {"frequency_cm-1": 139, "symmetry": "Ag", "relative_intensity": null, "raman_active": true, "kinetic_energy": "F 85%"}, {"frequency_cm-1": 142, "symmetry": "Au", "relative_intensity": 3, "raman_active": false, "kinetic_energy": "F 72%, Ag 25%"}, {"frequency_cm-1": 143, "symmetry": "Ag", "relative_intensity": null, "raman_active": true, "kinetic_energy": "F 75%, Ag 22%"}, {"frequency_cm-1": 145, "symmetry": "Au", "relative_intensity": 13, "raman_active": false, "kinetic_energy": "F 74%, Ag 25%"}, {"frequency_cm-1": 161, "symmetry": "Au", "relative_intensity": 13, "raman_active": false, "kinetic_energy": "F 73%, Ag 18%"}, {"frequency_cm-1": 169, "symmetry": "Au", "relative_intensity": 18, "raman_active": false, "kinetic_energy": "F 58%, Ag 37%"}, {"frequency_cm-1": 180, "symmetry": "Ag", "relative_intensity": null, "raman_active": true, "kinetic_energy": "F 72%, Ag 16%"}, {"frequency_cm-1": 182, "symmetry": "Ag", "relative_intensity": null, "raman_active": true, "kinetic_energy": "F 70%, Zr 29%"}, {"frequency_cm-1": 191, "symmetry": "Au", "relative_intensity": 4, "raman_active": false, "kinetic_energy": "F 34%, Ag 34%, Zr 32%"}, {"frequency_cm-1": 198, "symmetry": "Ag", "relative_intensity": null, "raman_active": true, "kinetic_energy": "F 78%, Zr 20%"}, {"frequency_cm-1": 203, "symmetry": "Au", "relative_intensity": 0, "raman_active": false, "kinetic_energy": "F 85%"}, {"frequency_cm-1": 210, "symmetry": "Au", "relative_intensity": 1, "raman_active": false, "kinetic_energy": "F 81%"}, {"frequency_cm-1": 220, "symmetry": "Ag", "relative_intensity": null, "raman_active": true, "kinetic_energy": "F 66%, Zr 29%"}, {"frequency_cm-1": 231, "symmetry": "Au", "relative_intensity": 7, "raman_active": false, "kinetic_energy": "F 90%"}, {"frequency_cm-1": 235, "symmetry": "Ag", "relative_intensity": null, "raman_active": true, "kinetic_energy": "F 76%, Ag 17%"}, {"frequency_cm-1": 240, "symmetry": "Ag", "relative_intensity": null, "raman_active": true, "kinetic_energy": "Ag 50%, Zr 28%, F 22%"}, {"frequency_cm-1": 243, "symmetry": "Au", "relative_intensity": 6, "raman_active": false, "kinetic_energy": "F 64%, Zr 31%"}, {"frequency_cm-1": 272, "symmetry": "Ag", "relative_intensity": null, "raman_active": true, "kinetic_energy": "F 50%, Ag 31%, Zr 19%", "motion": "stretches Ag–F"}, {"frequency_cm-1": 277, "symmetry": "Au", "relative_intensity": 15, "raman_active": false, "kinetic_energy": "F 75%, Zr 20%"}, {"frequency_cm-1": 285, "symmetry": "Au", "relative_intensity": 20, "raman_active": false, "kinetic_energy": "F 78%, Ag 19%"}, {"frequency_cm-1": 299, "symmetry": "Ag", "relative_intensity": null, "raman_active": true, "kinetic_energy": "F 82%, Zr 18%"}, {"frequency_cm-1": 303, "symmetry": "Au", "relative_intensity": 3, "raman_active": false, "kinetic_energy": "F 47%, Ag 29%, Zr 25%"}, {"frequency_cm-1": 322, "symmetry": "Ag", "relative_intensity": null, "raman_active": true, "kinetic_energy": "F 78%, Zr 20%", "motion": "stretches Zr–F"}, {"frequency_cm-1": 340, "symmetry": "Au", "relative_intensity": 67, "raman_active": false, "kinetic_energy": "F 84%", "motion": "stretches Zr–F"}, {"frequency_cm-1": 359, "symmetry": "Ag", "relative_intensity": null, "raman_active": true, "kinetic_energy": "F 94%", "motion": "stretches Ag–F"}, {"frequency_cm-1": 359, "symmetry": "Au", "relative_intensity": 38, "raman_active": false, "kinetic_energy": "F 93%"}, {"frequency_cm-1": 361, "symmetry": "Au", "relative_intensity": 90, "raman_active": false, "kinetic_energy": "F 85%"}, {"frequency_cm-1": 389, "symmetry": "Ag", "relative_intensity": null, "raman_active": true, "kinetic_energy": "F 86%"}, {"frequency_cm-1": 406, "symmetry": "Au", "relative_intensity": 54, "raman_active": false, "kinetic_energy": "F 95%", "motion": "stretches Zr–F"}, {"frequency_cm-1": 418, "symmetry": "Ag", "relative_intensity": null, "raman_active": true, "kinetic_energy": "F 91%", "motion": "stretches Zr–F"}, {"frequency_cm-1": 436, "symmetry": "Au", "relative_intensity": 84, "raman_active": false, "kinetic_energy": "F 95%", "motion": "stretches Zr–F and Ag–F"}, {"frequency_cm-1": 446, "symmetry": "Ag", "relative_intensity": null, "raman_active": true, "kinetic_energy": "F 88%", "motion": "stretches Zr–F and Ag–F"}, {"frequency_cm-1": 460, "symmetry": "Au", "relative_intensity": 90, "raman_active": false, "kinetic_energy": "F 91%", "motion": "stretches Ag–F and Zr–F"}, {"frequency_cm-1": 467, "symmetry": "Au", "relative_intensity": 79, "raman_active": false, "kinetic_energy": "F 93%", "motion": "stretches Ag–F and Zr–F"}, {"frequency_cm-1": 499, "symmetry": "Ag", "relative_intensity": null, "raman_active": true, "kinetic_energy": "F 96%", "motion": "stretches Zr–F and Ag–F"}, {"frequency_cm-1": 520, "symmetry": "Au", "relative_intensity": 26, "raman_active": false, "kinetic_energy": "F 90%", "motion": "stretches Ag–F and Zr–F"}, {"frequency_cm-1": 530, "symmetry": "Au", "relative_intensity": 100, "raman_active": false, "kinetic_energy": "F 85%", "motion": "stretches Ag–F"}, {"frequency_cm-1": 556, "symmetry": "Ag", "relative_intensity": null, "raman_active": true, "kinetic_energy": "F 82%, Zr 18%", "motion": "stretches Zr–F"}, {"frequency_cm-1": 611, "symmetry": "Ag", "relative_intensity": null, "raman_active": true, "kinetic_energy": "F 95%", "motion": "stretches Zr–F and Ag–F"}, {"frequency_cm-1": 613, "symmetry": "Au", "relative_intensity": 12, "raman_active": false, "kinetic_energy": "F 96%", "motion": "stretches Zr–F and Ag–F"}]}, "structure": {"cell": {"a": 5.647, "b": 5.703, "c": 9.253, "alpha": 87.9, "beta": 88.64, "gamma": 71.9}, "sites": [["Ag", "1a", 0, 0, 0], ["Ag", "2i", 0.1832, 0.1923, 0.6073], ["Zr", "2i", 0.4051, 0.4061, 0.214], ["F", "1b", 0, 0, 0.5], ["F", "1e", 0.5, 0.5, 0], ["F", "2i", 0.1556, 0.2868, 0.126], ["F", "2i", 0.1576, 0.5098, 0.3904], ["F", "2i", 0.1699, 0.7652, 0.1729], ["F", "2i", 0.3086, 0.8982, 0.8573], ["F", "2i", 0.3588, 0.419, 0.7113], ["F", "2i", 0.4957, 0.8614, 0.618]], "relaxed_in": "r²SCAN", "starting_structure": "a calculated one from the Materials Project"}, "ground_state": {"method": "r²SCAN", "program": "dft", "energy_above_hull_meV_per_atom": 25, "magnetic_order": "antiferromagnetic"}, "notes_on_the_results": {"notes": ["The second strongest line, at 460 cm⁻¹, is 90% as strong as the strongest, so a small error could make them change places.", "The Born charges, as means over directions and each element's atoms, are 2.24 for Ag, 5.46 for Zr and −1.26 for F. A line's dipole needn't follow from the mean Born charges, since their principal values run from 1.72 to 2.82 for Ag and from −3.74 to 0.32 for F.", "The remaining notes are on the crystal's structure and ground state.", "The crystal's relaxation began in space group C2/m with 19 atoms in the primitive cell, and didn't keep that symmetry.", "Without a U, the gap in r²SCAN of a compound with moments on an open d shell can be several times too narrow."]}, "run_times": {"this_property": ["r²SCAN finite-difference Γ-point phonons with their ground state (38 atoms, 54 k-points, spin-polarised): 64 min on 16 vCPUs (Intel Xeon).", "r²SCAN single point with Berry-phase polarisation, 58 runs (38 atoms, 112 k-points, spin-polarised): 95 s to 6.0 min each on 16 vCPUs, summing to 4.1 h.", "HSE06 single point (38 atoms, 16 k-points, spin-polarised): 2.6 min on 16 vCPUs (Intel Xeon).", "HSE06 DFPT permittivity and Born charges with their ground state (38 atoms, 16 k-points, further k-points of its own for the field's response, spin-polarised): 52 min on 32 vCPUs (Intel Xeon).", "Together these used 111 vCPU-hours."]}}